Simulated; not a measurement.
{"formula": "Cu2HgSiTe3S", "space_group": "Cm", "property": "piezoelectric response", "method": {"name": "r²SCAN+rVV10, from the Berry phases and stresses of strained cells, the Born charges and the vibrations at Γ, at 0 K, with the response to a field in r²SCAN", "program": "dft", "known_error": "In our tests of r²SCAN on three crystals like wurtzite, d₃₃ was 2 to 20% from the measured one, and a soft crystal's coefficients, or those whose electrons' and atoms' parts largely cancel, can be much further off."}, "notes": ["The coefficients are the independent ones of one domain, in Voigt's notation, with x along a and y in the plane of a and b. e is for a held strain, and d for a free crystal.", "The values leave out spin–orbit coupling.", "The remaining notes are on the crystal's structure and ground state.", "r²SCAN+rVV10 puts Cu's and Ag's filled d levels too high, so such a compound's gap is typically 0.6 to 1.1 eV too narrow, and can close."], "structure": {"cell": {"a": 8.411, "b": 8.466, "c": 7.002, "beta": 125.91}, "sites": [["Cu", "4b", 0, 0.2233, 0], ["Hg", "2a", 0.5018, 0, 0.4775], ["Si", "2a", 0.0093, 0, 0.455], ["Te", "2a", 0.6353, 0, 0.1895], ["Te", "4b", 0.1296, 0.2261, 0.7465], ["S", "2a", 0.0992, 0, 0.2227]], "relaxed_in": "r²SCAN+rVV10", "starting_structure": "a calculated one from the Open Quantum Materials Database"}, "values": {"largest_longitudinal_e_C_per_m2": 0.51, "largest_longitudinal_d_pC_per_N": 7.0, "largest_shear_d_pC_per_N": 15.0, "size_of_hydrostatic_d_pC_per_N": 4.9, "largest_longitudinal_g_mV_m_per_N": 44.7, "largest_thickness_coupling_k2_percent": 1.9, "largest_shear_thickness_coupling_k2_percent": 3.6, "largest_clamped_film_e31f_C_per_m2": 0.58, "largest_harvesting_figure_GPa": 2.4, "e_C_per_m2": {"e11": 0.41, "e12": 0.19, "e13": 0.17, "e15": -0.38, "e24": 0.19, "e26": 0.03, "e31": 0.25, "e32": 0.1, "e33": 0.08, "e35": 0.0}, "d_pC_per_N": {"d11": 5.8, "d12": 1.6, "d13": -3.2, "d15": -11.6, "d24": 5.8, "d26": 2.7, "d31": 3.5, "d32": 0.9, "d33": -1.9, "d35": -0.2}, "elastic_constants_GPa": {"C11": 90.2, "C12": 29.7, "C13": 51.0, "C22": 108, "C23": 50.5, "C33": 77.8, "C44": 32.9, "C55": 33.2, "C66": 16.4, "C15": -0.5, "C25": -0.7, "C35": -3.2, "C46": -1.9}}, "ground_state": {"method": "r²SCAN+rVV10", "program": "dft", "energy_above_hull_meV_per_atom": 45, "magnetic_order": "none"}, "notes_on_the_results": {"notes": ["The longitudinal e is largest in size along (x, y, z) = (−0.94, 0.00, 0.35), at −0.51 C/m². Of that, +0.60 comes from the electrons with the atoms held, and −1.11 from the atoms' shifts.", "A plate's most nearly longitudinal thickness vibration has a coupling k² of up to 1.9%, with the plate's normal along (x, y, z) = (−0.96, 0.00, 0.29). Along it, the static permittivity with the cell held is 17.2, and the stiffness against stretching is 95 GPa. A shear thickness vibration's k² is up to 3.6%, with the normal along (x, y, z) = (0.96, 0.00, 0.29). Its motion is along (x, y, z) = (−0.35, 0.00, 0.93), with an e of 0.40 C/m² in size and a stiffness at zero field of 26.4 GPa. The static permittivity along that normal is 17.8.", "In a film that its substrate holds in the plane, the transverse coefficient e₃₁,f, which is the charge on its faces for a stretch in the plane, is up to 0.58 C/m² in size, with the film's normal along (x, y, z) = (0.66, 0.00, 0.75). With that normal, e₃₁,f is +0.58 C/m² for a stretch along (x, y, z) = (0.75, 0.00, −0.66), against +0.27 for one across that. Of the +0.58, −0.29 comes from the electrons with the atoms held, and +0.87 from the atoms' shifts. The harvesting figure e₃₁,f²/ε is up to 2.4 GPa, with the normal along (x, y, z) = (0.64, 0.00, 0.77), where the film's relative permittivity is 16.1.", "In size, the largest longitudinal d is 7.0 pC/N, along (x, y, z) = (−0.96, 0.00, 0.29). The largest voltage coefficient g of a plate with electrodes on its faces, which is d over the free crystal's permittivity, both along its normal, is 44.7 mV m/N, along (x, y, z) = (−0.94, 0.00, 0.35). The largest shear coefficient of any cut is 15.0 pC/N in size, with the field along (x, y, z) = (0.94, 0.00, 0.34), and the shear in a plane that contains the field. The hydrostatic coefficient, which is the polarisation that an equal pressure on all sides gives, is 4.9 pC/N in size."]}, "run_times": {"this_property": ["r²SCAN+rVV10 finite-difference Γ-point phonons with their ground state (8 atoms, 200 k-points): 4.8 min on 16 vCPUs (AMD EPYC).", "r²SCAN DFPT permittivity and Born charges with their ground state (8 atoms, 200 k-points, further k-points of its own for the field's response): 2.5 min on 16 vCPUs (AMD EPYC).", "r²SCAN+rVV10 single point with Berry-phase polarisation, 9 runs (8 atoms, 448 k-points): 50 s to 1.8 min each on 16 vCPUs (AMD EPYC), summing to 11 min.", "Together these used 4.8 vCPU-hours."]}}